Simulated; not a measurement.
{"series": "Core levels of the products of the adsorption of OH on the metals, nitrides and oxides that meet in selective deposition", "what_changes": "the surface", "about": "These values are gathered from the members' own records, and the series may have further members that aren't given here. A pair of members is compared in the methods that have both. The methods disagree on it if two put it in opposite orders, each by more than any stated margin, and it's otherwise too close to tell if one is within that margin. Signs are counted likewise. A percentage is null where the mean size is within the margin. Agreement between methods doesn't show that they're right.", "quantities": [{"quantity": "shift from the substrate's own line, of a surface atom that the species has changed, in eV", "methods_and_checks": ["Plane-wave PAW DFT in VASP 6.6.1, as the difference of total energies with and without a core hole, corrected on a surface for the hole's periodic images. Each functional takes the same structure, which r²SCAN+rVV10 in our DFT code relaxed, mostly from a learned potential's proposal. Each element's binding energies are tied to one measured line, so the functionals' agreement on their size shows little, and it's their changes between members that test them. The runs have a frozen core, and on our test molecules r²SCAN's 2p shifts of Al, Si, P and S were on average 6 to 7% larger than all-electron PySCF's, by up to 0.6 eV, and some metals' were off by as large a share or more. A small shift whose initial- and final-state parts nearly cancel can be off by a larger one. A member with unlike atoms of an element gives the sort that its note names. Unless the quantity names an element, that atom can be of another element from one member to the next, as the one that binds comes first. Outside metals each face has its own zero, its vacuum level, so a change of binding energy between faces includes that of their potentials, and spectra wouldn't show it as it stands. Members can differ in their site and coverage, and their own records have the known errors."], "members": [{"member": "TiN(111), with a full layer of O in the places of the next N, and H on one O in three", "note": "2p3/2 of surface Ti bonded to 2 O and 3 N, and to O of the species; its sort is unchecked against measurements", "r²SCAN": 0.64, "RPBE": 0.57, "PBEsol": 0.55}, {"member": "amorphous SiO₂ with 4.1 Si–CH₃ per nm²", "note": "2p3/2 of surface Si bonded to 2 O and C, and to O of the species; its sort is unchecked against measurements", "r²SCAN": -0.63, "HSE06": -0.62, "PBEsol": -0.55}], "agreement": {"margin": 0.1, "all methods": {"on_each_member's_sign": {"agree": 2, "disagree": 0}, "on_each_pair's_order": {"agree": 1, "disagree": 0}}, "PBEsol against r²SCAN": {"on_each_member's_sign": {"agree": 2, "disagree": 0}, "on_each_pair's_order": {"agree": 1, "disagree": 0}, "mean_difference": -0.005, "mean_absolute_difference_as_percent_of_the_mean_size": 13.4, "mean_absolute_difference_in_changes_between_members_as_percent_of_their_mean_size": 13.4}}}]}